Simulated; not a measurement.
{"formula": "NpP2S7", "space_group": "Fddd", "property": "magnetic ground state among collinear orders", "method": {"name": "r²SCAN+rVV10", "program": "dft", "known_error": "On compounds of Ce, Yb and the actinides in our tests, it told rightly whether a magnet has a net moment or is an antiferromagnet in 29 of 41, and gave moments to 30 of 43 that have no magnetic order."}, "notes": ["The moments are spins alone, and a site's is that within a sphere whose radius is about 0.4 of its atom's shortest bond.", "The values with spin–orbit coupling rest on a further run, with no atom moved and the spins started along c. All the others leave it out. A small change in an actinide's spin doesn't show that the coupling matters little.", "A partly filled 5f shell has several states in r²SCAN, and a calculation can end in one that is up to 0.1 eV per atom above the lowest, with another gap and another ranking of the magnetic orders.", "The moments on neptunium are the spins alone, without the orbital moment, which opposes the spin and is usually as large or larger. The real moments on neptunium, and their order, may be quite different, or they may vanish.", "r²SCAN puts the filled 5f levels of neptunium too high and the empty ones too low, so the real gap may be much wider than r²SCAN's.", "With spin–orbit coupling a gap in r²SCAN+rVV10 is usually too narrow, so it needn't be nearer the real one than the gap without."], "caution": "Some of these results are doubtful; see the notes after them.", "values": {"magnetic_order": "ferromagnetic", "kind_of_order_is_decided_in_this_method": false, "net_moment_μB_per_formula_unit": 3.0, "magnetisation_T": 0.14, "site_moments_μB": {"Np": 2.97}, "with_spin_orbit": {"sizes_of_spin_moments_μB": {"Np": 2.81}, "net_spin_moment_μB_per_formula_unit": 2.87}, "without_it_on_the_same_k_points": {"sizes_of_spin_moments_μB": {"Np": 2.97}, "net_spin_moment_μB_per_formula_unit": 3.0}, "list_of_orders": [{"order": "parallel spins", "energy_meV_per_magnetic_atom": 0}, {"order": "spins opposed in none of the Np–Np pairs at 4.47 Å and all at 6.67 Å", "energy_meV_per_magnetic_atom": 0.2}, {"order": "spins opposed in half of the Np–Np pairs at 4.47 Å and none at 6.67 Å", "energy_meV_per_magnetic_atom": 0.8}, {"order": "spins opposed in half of the Np–Np pairs at 4.47 Å and half at 6.67 Å", "energy_meV_per_magnetic_atom": 1.1}, {"order": "spins opposed in all of the Np–Np pairs at 4.47 Å and half at 6.67 Å", "energy_meV_per_magnetic_atom": 1.9}]}, "structure": {"origin_choice": 2, "cell": {"a": 8.939, "b": 15.06, "c": 30.35}, "sites": [["Np", "16g", 0.125, 0.125, 0.0151], ["P", "32h", 0.1172, 0.3195, 0.0691], ["S", "16f", 0.125, 0.4035, 0.125], ["S", "32h", 0.0358, 0.2769, 0.4232], ["S", "32h", 0.0659, 0.0062, 0.9435], ["S", "32h", 0.0891, 0.3421, 0.73]], "relaxed_in": "r²SCAN+rVV10", "starting_structure": "a guess, made by putting other elements into another crystal's structure, and relaxing or resizing it with learned potentials"}, "ground_state": {"method": "r²SCAN+rVV10", "program": "dft", "energy_above_hull_meV_per_atom": 0}, "notes_on_the_results": {"notes": ["By their coarse meshes of k-points, the list's energies can be several meV off.", "The magnetic order is undecided, since the lowest states are too close to rank with confidence. One of them has opposed spins and no net moment, and the values are for another.", "This is the lowest state found from ten collinear starts. The list's distances and energies, per Np, are from rougher runs with fewer k-points, on the structure relaxed from parallel spins. With the full k-points, and relaxed only where that promised a gain, the best other state lies 0.2 meV per Np higher. The gap depends on the order: in r²SCAN+rVV10 and on the same k-points, another state, with opposed spins and no net moment, has a gap that is 0.09 eV wider. In the rougher runs, an opposed order at +2.0 meV per Np has a gap in r²SCAN+rVV10 that is 0.15 eV wider than parallel spins'. The list leaves out further states, from +1.1 up.", "The ground state's band edges weren't searched for again with spin–orbit coupling, so its gap with that may be too wide."]}}